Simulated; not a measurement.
{"formula": "C8H24Cl2CuN4O8", "space_group": "P-1", "property": "magnetic ground state among collinear orders", "method": {"name": "r²SCAN+rVV10", "program": "dft", "known_error": "On insulators without a U in our tests, it told rightly whether a magnet has a net moment or is an antiferromagnet in 124 of 135, missed measured ordered moments by 0.4 μB on average, and gave an order to 9 of 22 that really have none. Its competing phases and elements may have used any of our builds. Put on one zero, their energies agreed within 0.13 meV per atom in nine of ten, but about one magnetic run in fifty ended in another state."}, "notes": ["The moments are spins alone, and a site's is that within a sphere whose radius is about 0.4 of its atom's shortest bond.", "A label such as N1 counts that element's sites, in the structure's order.", "Without a U, the gap in r²SCAN+rVV10 of a compound with moments on an open d shell can be several times too narrow."], "caution": "Some of these results are doubtful; see the notes after them.", "values": {"magnetic_order": "ferromagnetic", "kind_of_order_is_decided_in_this_method": false, "net_moment_μB_per_formula_unit": 1.0, "magnetisation_T": 0.029, "site_moments_μB": {"N1": 0.08, "Cu": 0.6}, "list_of_orders": [{"order": "spins opposed in none of the Cu–Cu pairs at 7.57 Å, all at 7.82 Å and none at 8.06 Å", "energy_meV_per_magnetic_atom": -0.1}, {"order": "spins opposed in none of the Cu–Cu pairs at 7.57 Å, none at 7.82 Å and all at 8.06 Å", "energy_meV_per_magnetic_atom": -0.1}, {"order": "spins opposed in all of the Cu–Cu pairs at 7.57 Å, none at 7.82 Å and all at 8.06 Å", "energy_meV_per_magnetic_atom": -0.1}, {"order": "spins opposed in all of the Cu–Cu pairs at 7.57 Å, all at 7.82 Å and none at 8.06 Å", "energy_meV_per_magnetic_atom": -0.1}, {"order": "parallel spins", "energy_meV_per_magnetic_atom": 0}]}, "structure": {"cell": {"a": 7.574, "b": 7.824, "c": 8.061, "alpha": 117.41, "beta": 95.97, "gamma": 104.49}, "sites": [["N", "2i", 0.1455, 0.2204, 0.2882], ["N", "2i", 0.2089, 0.0811, 0.8953], ["H", "2i", 0.0505, 0.3211, 0.5448], ["H", "2i", 0.0778, 0.672, 0.6487], ["H", "2i", 0.0893, 0.0606, 0.6404], ["H", "2i", 0.1648, 0.4768, 0.2561], ["H", "2i", 0.2004, -0.0084, 0.3349], ["H", "2i", 0.2555, 0.2337, 0.9424], ["H", "2i", 0.271, 0.9546, 0.6209], ["H", "2i", 0.3082, 0.532, 0.4774], ["H", "2i", 0.3205, 0.048, 0.9396], ["H", "2i", 0.3358, 0.2483, 0.5188], ["H", "2i", 0.3744, 0.4132, 0.2585], ["H", "2i", 0.3871, 0.1348, 0.2888], ["Cu", "1a", 0, 0, 0], ["C", "2i", 0.0083, 0.761, 0.6122], ["C", "2i", 0.1499, 0.9694, 0.6822], ["C", "2i", 0.2542, 0.4232, 0.3215], ["C", "2i", 0.2746, 0.1441, 0.3631], ["O", "2i", 0.1139, 0.7109, 0.997], ["O", "2i", 0.2467, 0.4481, 0.8641], ["O", "2i", 0.3856, 0.764, 0.8816], ["O", "2i", 0.4071, 0.7456, 0.1684], ["Cl", "2i", 0.2886, 0.6668, 0.9795]], "relaxed_in": "r²SCAN+rVV10", "starting_structure": "a measured one from the Crystallography Open Database"}, "ground_state": {"method": "r²SCAN+rVV10", "program": "dft", "energy_above_hull_meV_per_atom": 528}, "notes_on_the_results": {"notes": ["By their coarse meshes of k-points, the list's energies can be several meV off.", "Its volume ends 9% smaller than in the measured structure from which it began. The calculation leaves out thermal and zero-point expansion.", "The magnetic order is undecided, since the lowest states are too close to rank with confidence. One of them has opposed spins and no net moment, and the values are for another. The spins lie 7.6 Å or more apart and hardly couple, so they would be paramagnetic at all but the lowest temperatures.", "No state is clearly lower than this one, of those found from nine collinear starts. The list's distances and energies, per Cu, are from rougher runs with fewer k-points, on the structure relaxed from parallel spins. With the full k-points, and relaxed only where that promised a gain, the best other state lies 0.1 meV per Cu lower. That is so slight that parallel spins are shown by convention. In the rougher runs, an opposed order at −0.1 meV per Cu has a gap in r²SCAN+rVV10 that is 0.05 eV wider than parallel spins'. The list leaves out further states, from 0.0 up."]}}